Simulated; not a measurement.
{"formula": "Hf4PS5", "space_group": "C2/m", "property": "plasma frequency and Fermi velocity", "method": {"name": "r²SCAN", "program": "The DFT code and BoltzTraP2 26.3.1", "known_error": "In our tests on 28 metals, its plasma frequencies missed the measured ones by 13% in the median and were mostly too high, most of all in the magnets Fe and FeSn, at 1.7 and 2.6 times the measured."}, "notes": ["BoltzTraP2 interpolated the bands from 6421 irreducible k-points. The sums over the Fermi surface are at 300 K, without spin–orbit coupling. The plasma frequency is Drude's, unscreened. All electrons are taken to have one mean free path λ, which isn't calculated. Correlations that make electrons heavier are left out."], "values": {"plasma_frequency_eV": 3.19, "rms_fermi_velocity_1e5_m_per_s": 4.94, "resistivity_times_mean_free_path_1e-16_ohm_m2": 26.7, "lowest_plasma_frequency_eV": 1.93, "highest_plasma_frequency_eV": 3.97, "resistivity_times_mean_free_path_along_best_axis_1e-16_ohm_m2": 19.1, "resistivity_times_mean_free_path_along_worst_axis_1e-16_ohm_m2": 74.8}, "structure": {"cell": {"a": 15.823, "b": 3.627, "c": 7.298, "beta": 102.59}, "sites": [["Hf", "4i", 0.1641, 0, 0.0882], ["Hf", "4i", 0.4988, 0, 0.757], ["P", "2a", 0, 0, 0], ["S", "2c", 0, 0, 0.5], ["S", "4i", 0.3308, 0, 0.167], ["S", "4i", 0.3346, 0, 0.671]], "relaxed_in": "r²SCAN", "starting_structure": "a calculated one from the Alexandria database"}, "ground_state": {"method": "r²SCAN", "program": "dft", "energy_above_hull_meV_per_atom": 32, "magnetic_order": "none"}, "notes_on_the_results": {"notes": ["The plasma frequency is 3.97 eV along b, 3.34 at 9° from a and 1.93 at 9° from the normal to the ab plane, with a root mean square of 3.19. On their own k-mesh, these sums have 0.33 states per eV and atom at the Fermi level.", "The resistivity times λ is 19.1 × 10⁻¹⁶ Ω m² along b, 21.4 at 6° from a and 74.8 at 6° from the normal to the ab plane, with a harmonic mean of 26.7."]}, "run_times": {"this_property": ["r²SCAN single point with band energies, 13 runs (10 atoms, 240 k-points): from 14 s (bands at 113 k-points) to 47 s (bands at 1,605 k-points) on 16 vCPUs (AMD EPYC), summing to 5.9 min.", "BoltzTraP2, band interpolation and Boltzmann transport, 4 runs (10 atoms, 4 bands): from 3 s (113 irreducible k-points) to 17 s (2,018 irreducible k-points) on 4 vCPUs (AMD EPYC), summing to 31 s.", "BoltzTraP2, band interpolation and Boltzmann transport (10 atoms, 4 bands, 6,421 irreducible k-points): 95 s on 32 vCPUs (Intel Xeon).", "Together these used 2.4 vCPU-hours."]}}